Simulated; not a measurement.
{"formula": "NaMg2InSe4", "space_group": "I-42m", "property": "refractive index and optical absorption", "method": {"name": "r²SCAN+rVV10 by independent particles, moved to HSE06's gap, without excitons, local fields, phonons or spin–orbit coupling", "program": "dft", "known_error": "In our tests on 54 crystals with direct gaps over 1.2 eV, it missed the refractive index measured below the gap by 3% on average, while Abbe numbers were about a quarter too high, and absorption near the edge was often only half the measured."}, "notes": ["The onsets share the error of HSE06's gap. In our tests on 150 semiconductors to which it gave 1 to 4 eV, HSE06 missed the measured gap by 0.3 eV on average, and was up to about 1 eV too narrow in ionic ones.", "The remaining notes are on the crystal's structure and ground state.", "The gap in r²SCAN+rVV10 is typically 20 to 30% too narrow, by our tests."], "caution": "Some of these results are doubtful; see the notes after them.", "structure": {"cell": {"a": 6.221, "c": 11.538}, "sites": [["Na", "2a", 0, 0, 0], ["Mg", "4d", 0, 0.5, 0.25], ["In", "2b", 0, 0, 0.5], ["Se", "8i", 0.236, 0.236, 0.3665]], "relaxed_in": "r²SCAN+rVV10", "starting_structure": "a calculated one from the Alexandria database"}, "values": {"refractive_index_at_long_wavelengths": 2.16, "electronic_permittivity": 4.68, "refractive_index_at_589_nm": 2.28, "refractive_index_at_589_nm_by_polarisation": {"across c": 2.28, "along c": 2.3}, "birefringence_at_long_wavelengths": 0.016, "birefringence_at_589_nm": 0.024, "abbe_number": 12, "onset_of_direct_absorption_at_1_per_μm_eV": 3.04, "onset_above_band_gap_eV": 0.02, "onset_of_direct_absorption_at_10_per_μm_eV": 3.77, "direct_absorption_at_589_nm_per_μm": 0, "efficiency_of_an_ideal_solar_cell_0.5_μm_thick_by_direct_absorption_percent": 4.1}, "ground_state": {"method": "r²SCAN+rVV10", "program": "dft", "energy_above_hull_meV_per_atom": 50, "magnetic_order": "none"}, "notes_on_the_results": {"notes": ["Every transition is moved up by 0.45 eV, which makes the least direct gap 3.02 eV, as in HSE06. That is also its band gap.", "The transition across r²SCAN+rVV10's least direct gap, at Γ, is allowed: its Kane energy 2|p|²/m is 9.30 eV, as a mean over polarisations (9.1 across c and 9.8 along c). That is summed over the 3 transitions within about 0.03 eV of the lowest.", "The polarisations' onsets lie close together: their spread, from where one reaches 1 per μm to where all do, is 0.02 eV.", "Up to 10 eV, the mean ε₂, smoothed by 0.1 eV, has peaks of 5.0 at 4.3 eV, 9.2 at 6.3 eV and 7.1 at 8.0 eV.", "Sunlight (AM1.5G) offers 1.8 mA/cm² above the band gap of 3.02 eV, of which a film 500 nm thick on a mirror, with no reflection at its front, absorbs 1.6. With only the radiative loss of a perfect absorber with that gap, a film's efficiency would be 4.1%.", "Spin–orbit coupling, which is left out, narrows the least direct gap by 0.13 eV, and may move the onsets by as much."]}, "run_times": {"this_property": ["HSE06 single point with band energies (8 atoms, 75 k-points, bands at 4 k-points): 30 s on 16 vCPUs (Intel Xeon).", "r²SCAN+rVV10 single point with independent-particle optics (8 atoms, 75 k-points, 94 bands, k·p interpolation between the k-points): 43 s on 4 vCPUs (Intel Xeon).", "r²SCAN+rVV10 single point with independent-particle optics (8 atoms, 75 k-points, 1 k-point for the optics, 18 empty bands): 33 s on 4 vCPUs (Intel Xeon).", "Together these used 13 vCPU-minutes."]}}